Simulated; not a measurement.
{"property": "adsorption energy", "adsorbate": "AlMe2Cl", "adsorbate_name": "chlorodimethylaluminium", "adsorbate_formula": "C2H6AlCl", "surface": "dried amorphous SiO₂, with strained, exposed Si and 1.4 free OH per nm²", "series": ["Adsorption of the methylaluminium chlorides on dried amorphous SiO₂, with strained, exposed Si and 1.4 free OH per nm², changing the number of Cl", "Adsorption of compounds of Al on dried amorphous SiO₂, with strained, exposed Si and 1.4 free OH per nm², changing the ligands", "Adsorption of AlMe2Cl on amorphous SiO₂, changing how the surface is ended"], "definition": "The energy of the slab with one adsorbate, less those of the relaxed clean slab and the free adsorbate, so that a negative one means binding. It has no zero-point, thermal or spin–orbit term.", "method": "Plane-wave PAW DFT, with a dipole correction and Gaussian smearing of 0.01 eV, extrapolated to none. r²SCAN+rVV10 relaxed the slabs at a cutoff of 570 eV with the Γ point. rev-vdW-DF2, RPBE-D3, HSE06-D3 and ωB97M-V are self-consistent single points on those structures, at 510 eV (570 for ωB97M-V). D3 is the dftd3 library's, with zero damping for RPBE and Becke–Johnson damping for HSE06. The free adsorbate is in a box, at Γ, relaxed from a conformer that the learned potential OrbMol chose. The DFT code's cutoffs are the middle of a smooth edge, and its single points have its search for lower electronic states. The slab's runs have no spin, and that with the adsorbate was tested for a magnetic state.", "slab": "The slab was cut from a glass that the learned potential PET-MAD-S 1.6 quenched from the melt, and that r²SCAN+rVV10 relaxed to zero stress. Its lower part is held, and the cut bonds there are capped with H or OH. That potential chose which silanols to condense, and annealed the top, and r²SCAN+rVV10 then chose among several forms. Its cell has 58 O, 29 Si and 8 H, and one adsorbate on one side, which is 0.69 per nm².", "search": "The learned potential PET-MAD with D3 and another learned potential proposed poses from 240 starts and 48 further moves. DFT took a few steps in 12 trials, and went on to relax 5. The search was for the whole molecule, and didn't look for its reactions, whose products may lie much lower. Starts were put in contact, so a barrier may lie between the gas and a structure here.", "known_errors": "Against 14 measured energies of small molecules on hydroxylated silica, r²SCAN+rVV10 failed our check. It missed them by 0.51 eV on average (95% of their mean), mostly binding too strongly, and changes between like cases by 0.30 eV (326%). The other methods' errors in the energies were 83% in rev-vdW-DF2, 78% in RPBE-D3, 101% in HSE06-D3 and 93% in ωB97M-V. All but one of those cases set a powder against the best site of a small patch of glass, which has deep hollows and strained Si. They leave out additions across a Si–O bond, by a rule made after the first results. On quartz, the one crystal, r²SCAN+rVV10's error was 5%. None of those adsorbates had Al or Cl. In 76 adsorptions of molecules on silicon and, less often, its oxide and nitride, mostly weak ones, the mean differences from our values corrected to CCSD(T) were 8% (0.05 eV) for r²SCAN+rVV10, 10% for rev-vdW-DF2, 12% for ωB97M-V, 15% for RPBE-D3 and 17% for HSE06-D3. In 70 random cases, two searches that were at least as thorough as this one differed by over 0.05 eV in five (by up to 1.2 eV, or about 50%), and in a sixth only one of them found a minimum with the molecule whole. So a lower structure is missed in a few per cent or more. In 25 cases, 1.3 to 2 times the area moved the energy by 0.02 eV on average (1%), and 0.19 at most. In 27 cases on nine crystalline faces, a slab half as thick again moved it by 0.01 eV on average (1%) and 0.08 at most, but on rutile TiO₂(110) the thickness moved it by up to 0.3 eV (12%). ", "notes": ["This is one patch of 1.5 nm² of one glass, whose sites differ from each other and from other patches'. It has strained small rings, and hollows about 5 Å deep. Its two silanols are a vicinal pair, with no hydrogen bond. One top Si is strongly flattened, and may be unusually reactive.", "The energies count from a single molecule, but its vapour can be largely dimers or larger clusters, from which it would bind less strongly.", "The energies here count from a higher, metastable form."], "the_same_from_half_of_[AlMe2Cl]2_eV": {"rev-vdW-DF2": -0.96, "RPBE-D3": -0.91, "HSE06-D3": -1.12, "ωB97M-V": -1.06}, "lower_product_from_another_start": {"about": "So in r²SCAN+rVV10 the whole adsorbate is at best metastable. The barrier to this wasn't calculated and may be high, and other products may lie lower.", "binding": "It is split into CH3AlCl (bonded to the surface's O) and CH3 (bonded to the surface's Si). Within the adsorbate 1 Al–C bond opened. Within the slab 1 Si–O bond opened."}, "in_r²SCAN+rVV10": {"geometry": {"about": "A bond here is a distance within 0.4 Å of the sum of two covalent radii, or 0.3 Å with H.", "binding": "Its Al is bonded to 1 O of the surface; its Cl is bonded to 1 Si of the surface.", "bonds_to_the_surface": {"adsorbate Al (which had bonds to 2 C and 1 Cl) to surface O (which had bonds to 2 Si)": {"ang": [1.82], "bond_index_ICOBI": [0.49]}, "adsorbate Cl (which had bonds to 1 Al) to surface Si (which had bonds to 4 O)": {"ang": [2.19], "bond_index_ICOBI": [0.63]}}, "height_of_its_lowest_Cl_over_the_outermost_O_ang": 0.68, "its_most_changed_bonds_free_and_adsorbed_ang": {"Al–Cl": [[2.112, 2.341]]}, "angles_free_and_adsorbed_deg": {"at its bonded Al": [[116.4, 116.5, 127.1], [104.0, 110.7, 124.5]]}, "largest_move_in_the_slab_but_for_H_ang": {"O": 0.35}, "shortest_distance_to_its_periodic_images_ang": 7.55}, "parts_of_the_energy_eV": {"straining_the_slab": 1.85, "straining_the_adsorbate": 0.76, "joining_the_two_in_those_shapes": -4.4}, "rVV10's_term_within_the_whole_eV": -0.28, "bader_charges_e": {"net_on_the_adsorbate's_atoms": 0.1, "at_its_closest_bonds_before_and_after": {"adsorbate Al (which had bonds to 2 C and 1 Cl)": [2.36, 2.43], "surface O (which had bonds to 2 Si)": [-1.66, -1.7], "adsorbate Cl (which had bonds to 1 Al)": [-0.85, -0.81], "surface Si (which had bonds to 4 O)": [3.31, 3.29]}}, "dipole_of_the_free_adsorbate_debye": 2.09, "shift_of_the_vacuum_level_on_adsorption_eV": -0.28, "other_relaxed_structures": [{"binding": "Its Al is bonded to 1 O of the surface.", "closest_bonds": ["adsorbate Al (which had bonds to 2 C and 1 Cl) to surface O (which had bonds to 1 H and 1 Si), 1.98 Å"], "energy_from_the_same_zero_eV": -1.25}], "structure": {"about": "In Å, from the slab's nearest atom, with z along the outward normal.", "cell_ang": [[12.048, 0.0, 0.0], [-0.184, 12.041, 0.0], [0.0, 0.0, 31.0]], "adsorbate": ["Al -2.63 -2.68 0.63", "C -4.18 -3.16 1.69", "H -3.93 -3.32 2.74", "H -4.68 -4.06 1.33", "H -4.94 -2.36 1.68", "C -1.26 -1.41 1.18", "H -1.59 -0.38 1.00", "H -0.33 -1.62 0.64", "H -1.03 -1.49 2.25", "Cl -1.42 -4.59 0.04"], "nearest_atoms_of_the_slab": ["H 0.00 0.00 0.00", "O -3.02 -2.69 -1.15", "Si -2.22 -4.38 -1.99", "O 0.48 0.68 -0.48", "O -1.28 -5.66 -2.51", "O -1.92 1.45 -1.26", "Si -4.34 -1.90 -1.73", "O -3.78 -4.99 -1.92", "O -5.52 -3.08 -1.53", "O -4.07 -0.39 -1.13", "O -1.48 -3.23 -2.92", "Si -0.31 1.71 -1.44", "Si -5.41 -4.64 -2.09", "Si -3.49 1.09 -1.62", "O -6.63 -5.58 -1.49"]}}, "orbital_levels_from_the_vacuum_eV": {"about": "A thin slab's edges differ from a thick crystal's, and may be those of either face. An empty level within 1.2 eV of the vacuum is left out.", "r²SCAN+rVV10": {"clean_slab_over_the_whole_zone": {"highest_filled": -8.0, "lowest_empty": -2.19}, "free_adsorbate": {"highest_filled": -6.88}, "with_the_adsorbate_on_the_mesh": {"highest_filled": -6.91, "lowest_empty": -1.91, "shares_of_those_on_the_adsorbate": [0.92, 0.09]}}, "HSE06": {"clean_slab_over_the_whole_zone": {"highest_filled": -8.93, "lowest_empty": -2.01}, "free_adsorbate": {"highest_filled": -7.51}, "with_the_adsorbate_on_the_mesh": {"highest_filled": -7.54, "lowest_empty": -1.72, "shares_of_those_on_the_adsorbate": [0.93, 0.12]}}}, "runs_below": "They are those on the slab with its adsorbate, and any that ran out of memory. The references' had like inputs, and are left out with their warnings. The first steps were stopped after six on purpose, which the DFT code can call a failure.", "run_times": ["relaxations with a learned potential, and not DFT (105 atoms): 34 s on one shared H100.", "search for poses with the learned potential PET-MAD-S 1.6.0 and D3 (105 atoms): 958 s on 16 vCPUs (Intel Xeon).", "r²SCAN+rVV10 first steps from several poses in the DFT code, 4 runs (105 atoms): 147 to 370 s each on 8 vCPUs (AMD EPYC).", "r²SCAN+rVV10 relaxation, 5 runs (105 atoms): 37 to 129 s each on 8 vCPUs (AMD EPYC).", "r²SCAN+rVV10 single point, 3 runs (105 atoms): 103 to 240 s each on 8 vCPUs (AMD EPYC).", "rev-vdW-DF2 and RPBE single points, 2 runs (105 atoms): 53 to 57 s each on 8 vCPUs (AMD EPYC, Intel Xeon).", "HSE06 single point, 2 runs (105 atoms): 13 to 18 s each on one H200.", "ωB97M-V single point, 2 runs (105 atoms): 22 to 26 s each on one H200.", "run in the DFT code that needed more memory: 62 s on 8 vCPUs (AMD EPYC)."]}